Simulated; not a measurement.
{"formula": "Ni2CuZn", "space_group": "P4/mmm", "property": "optical response and colour of a metal", "method": {"name": "r²SCAN", "program": "dft", "known_error": "In our tests on 21 metals, its reflectance near 633 nm missed the measured one by 4 percentage points in the median, but by 19 to 28 in copper, TiN and AuAl₂, and in an earlier test by 38 in VN."}, "notes": ["The spectrum is that of independent particles, without local fields or spin–orbit coupling. The free electrons' damping isn't calculated, but taken as 0.1 eV. The transitions between bands are smeared by 0.1 eV, and their lifetimes, which would smooth peaks and dips, are left out.", "A reflectance is a flat surface's at normal incidence, and the colour is that of its mirror reflection in daylight. They and ε are means over polarisations. The film is free-standing and has that mean ε, and the sunlight is AM1.5G. The sphere is far smaller than the wavelength, and a value for a range is a mean over photon energy.", "r²SCAN puts the filled d bands of Cu too high, so any transitions from them begin too low, in a true metal by some tenths of an eV.", "The lowest plasmon is taken as the first energy at which ε₁ rises through zero with an ε₂ under 2, or under 5 if that zero is sharp. The strongest peak of energy loss can lie far higher. Over 8 eV ε₁ often grazes zero, so the plasmon can be many eV wide, and another zero could have counted. Its energy hasn't been tested against measurement."], "caution": "The crystal's structure or ground state is in some doubt; see the notes after the results.", "values": {"unscreened_plasma_energy_of_free_electrons_eV": 4.63, "polarisation_of_plasmon_and_onset": "none, as they are those of the mean ε", "lowest_plasmon_eV": 14.31, "interband_onset_eV": null, "reflectance_percent": {"450 nm": 52, "550 nm": 60, "633 nm": 62, "650 nm": 62}, "permittivity_at_633_nm": {"ε1": -7.4, "ε2": 19}, "interband_ε2": {"0.5 eV": 48, "0.75 eV": 55, "1 eV": 46, "1.25 eV": 35, "1.5 eV": 26, "2 eV": 18, "3 eV": 9.5, "5 eV": 11}, "plasmonic_quality_−ε1/ε2_at_633_nm": 0.39, "colour_CIELAB": {"L*": 82, "a*": -2, "b*": 8, "C*": 8}, "sunlight_absorbed_by_an_opaque_piece_percent": 37, "daylight_through_a_10_nm_film_percent": 27, "width_of_hyperbolic_range_eV": 0.0, "absorption_of_a_small_sphere_in_water_um2_per_um3": {"400 to 700 nm": 21, "700 to 1350 nm": 4.5}, "mean_interband_ε2_from_800_to_2500_nm": 43}, "structure": {"cell": {"a": 3.978, "c": 2.829}, "sites": [["Ni", "2e", 0, 0.5, 0.5], ["Cu", "1a", 0, 0, 0], ["Zn", "1c", 0.5, 0.5, 0]], "relaxed_in": "r²SCAN", "starting_structure": "a calculated one from the Alexandria database"}, "ground_state": {"method": "r²SCAN", "program": "dft", "energy_above_hull_meV_per_atom": 28, "magnetic_order": "none"}, "notes_on_the_results": {"notes": ["The free electrons' plasma energy is 4.63 eV (4.6 across c and 4.7 along c). The mean ε₁ first rises through zero at 4.13 eV, but with an ε₂ of 6.9 that is too damped to count as a plasmon. The lowest zero that is sharp, or has little loss, is the plasmon at 14.31 eV.", "Up to 8 eV, the mean ε₂ of the transitions between bands has local peaks of 56 at 0.7 eV and 11 at 5.0 eV. It is already over 1 at 0.3 eV, the lowest energy that is looked at, so no onset is given. A clear window, in which it stays under 1 just above the plasmon, is looked for only where the plasmon lies under 5 eV.", "At 633 nm, depending on the polarisation, it reflects 60% across c and 64% along c, a contrast of 3 points by the unrounded values.", "Between 0.5 and 5 eV, a small sphere of it in water absorbs with its most prominent peak at 4.40 eV, where its cross-section for each volume is 51 μm² per μm³ and ε is −0.46 + 6.9i for the polarisation that absorbs most. The sphere's plasmon needs ε₁ near −3.5 and a small ε₂.", "From 3.65 eV to 4.54 eV, ε₁ is negative for one polarisation and positive for another, and that is the widest of several such stretches. But to count as hyperbolic it has to be larger in size than ε₂ in both, and no such range is 0.05 eV wide. Within that stretch it comes nearest at 3.97 eV, where ε is −1.0 + 7.6i across c and 0.85 + 6.1i along c.", "The remaining notes are on the crystal's structure and ground state.", "The crystal's relaxation began in space group Cmmm with 4 atoms in the primitive cell, and ended within 0.03 Å of the higher symmetry of space group P4/mmm.", "Another structure of this formula, one from the Materials Project in space group Fm-3m, lies 6 meV per atom below the crystal."]}, "run_times": {"this_property": ["r²SCAN single point with independent-particle optics (4 atoms, 1,296 k-points, 648-point k-mesh for the optics, 62 bands, k·p interpolation between the k-points): 42 s on 4 vCPUs (Intel Xeon)."]}}